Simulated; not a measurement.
{"defect": "Zn in place of Al", "place": "2.1 Å into the amorphous Al₂O₃ from interface 1, amorphous InGaZn₄O₇ under amorphous Al₂O₃", "stack": "amorphous Al₂O₃ on amorphous InGaZn₄O₇", "series": ["Zn on the Al site of amorphous Al₂O₃ in a stack of amorphous Al₂O₃ on amorphous InGaZn₄O₇, by its depth at interface 1, amorphous InGaZn₄O₇ under amorphous Al₂O₃"], "model": "The clean cell has 273 atoms and is 11.0 × 11.0 Å in the plane. It repeats 14 Å of amorphous InGaZn₄O₇ and 11 Å of amorphous Al₂O₃, with no vacuum. The periodic stack has 14 Å of amorphous InGaZn₄O₇ and 11 Å of amorphous Al₂O₃, with two abrupt interfaces and no hydrogen. Both glasses were melted and quenched together, with walls to keep their cations from mixing, on the learned potential NEP89, and then annealed on the learned potential PET-MAD, while a restraint kept the layers from polarising along the normal. This one was chosen from 10 that r²SCAN relaxed, by their energies, gaps, built-in fields and odd coordinations. r²SCAN aged it by keeping whichever of 490 local disturbances lowered it, and relaxed its atoms and its period at a fixed area. The disorder of so small a cell leaves a built-in field of about 0.6 V/nm in the amorphous Al₂O₃, in r²SCAN. It is one model of many possible local structures.", "method": "Plane-wave PAW DFT in our DFT code, with waves that fade out about a cutoff of 510 eV and end at 561, the one k-point (¼, ¼, ¼) and 0.01 eV of Gaussian smearing. The meta-GGA r²SCAN and the screened hybrid HSE06 each relaxed all the atoms, at a fixed lattice. The learned potential PET-MAD, which knows no charge, relaxed 52 starts near this site and proposed 19 forms. Rough neutral single points, and then the relaxed states' orbitals, suggested which charges could be stable with the Fermi level between about -0.2 and 4.1 eV on HSE06's scale below. No charge past ±4 was tried, nor past ±2 in a cell that differs from the clean one only by an O atom or an added H. r²SCAN relaxed the likeliest forms, and some that were built by rule, with the charge 0 or −1. In each charge that it held, it also relaxed any new form among the lowest two that another learned potential found from those forms and 32 or more distortions. That search had two rounds, whose starts and forms are counted together, repeats included. The second had more and other distortions, and handed up to twice as many forms to r²SCAN. HSE06 relaxed the lowest of them and further starts, with the charge 0 or −1. Each charge's lowest state was then solved again, in every functional, with a free spin and a search for lower electronic states. A charge counts only if it stays at the defect. Its periodic images are removed by this study's own solution of Komsa and Pasquarello's model, with a Gaussian charge and a fitted dipole between layers of calculated permittivity, lined up at the far atoms. As a check, HSE06 relaxed each state again in a cell of twice the area, without that search. A layer's band edges are calculated apart, in the same functional on a k-mesh, and lined up by the potential at its inner atoms. They are the bulk material's, and lack a thin layer's confinement, though a monolayer's are those of the lone sheet. A crystal's have r²SCAN's shift from spin–orbit coupling, which nothing else has, and a glass's lie in the tails of its bands. No energy has vibrations or temperature.", "known_errors": "Against 10 measured levels of dangling bonds at Si and SiC under SiO₂, HSE06 was 0.58 eV off on average (28% of the gap). That failed our check, as it did no better between like cases than predicting no change. On Si its +1/0 levels were on average 0.31 eV too low (28%), and its 0/−1 levels 0.13 eV too high (12%). On SiC those of a C adatom over a second-layer C, which may not be the measured centre, were 2.01 eV too high (62%). Against 46 measured levels of main-group defects in bulk crystals, placed in the middle of such stacks' channels, HSE06 gave a value for 43, and was 0.13 eV off on average (7% of the gap). That missed our marks, but beat predicting no change between like cases. Against 24 measured levels of transition metals placed likewise, HSE06 was 0.18 eV off on average (13% of the gap). That passed our check. Against 9 measured levels in insulators, which are less surely assigned, HSE06 gave a value for 7, and was 0.54 eV off on average (8% of the insulator's calculated gap), mostly too low. That missed our marks, but beat predicting no change between like cases. Against 36 measured valence offsets at insulators, HSE06 was 0.73 eV off on average (36% of their size), mostly too low. That missed our marks, but beat predicting no change between like cases. HSE06's isotropic hyperfine couplings were a median of 22% from 9 measured ones. That missed our marks, but beat predicting no change between like cases. A 4×4 k-mesh moved r²SCAN's formation energies of seven defects by up to 0.03 eV (about 1%) in a stack on Si that is 12 Å wide, and a Si vacancy's by 0.18 eV (about 5%) in one of 11 Å. The search for forms had one round unless the method says two, and it can miss a lower one, above all in a glass. After one round, a harder search put some charge over 0.1 eV lower in r²SCAN in 18 of 70 random defects, by 0.55 eV on average (19% of those formation energies) and up to 1.3. After two, a third round did so in 8 of 50 others, by 0.47 eV on average (23% of those formation energies) and up to 1.0. A state with fewer than two unpaired electrons had our DFT code's light search for lower electronic states, and its standard one lowered none of 180 such states. In 139 defects, VASP's r²SCAN levels on the same structures differed by 0.02 eV on average (0.8% of the first layer's HSE06 gap).", "notes": ["None of the other charges that were tried gave HSE06 a deep level in that range. This cell can't show a shallow level.", "The defect may have further levels in its own layer's wider gap, since a charge whose orbital lies in the bands of amorphous InGaZn₄O₇ can't be kept on it here."], "conventions": "Edges, levels and orbitals count from each functional's own valence edge of amorphous InGaZn₄O₇, where that layer comes nearest to the defect. A formation energy has the Fermi level there, and exchanges atoms with hcp Zn and fcc Al. A solid element has its r²SCAN structure, a dense k-mesh, and no spin unless it's Cr, Mn, Fe, Co or Ni. A hybrid's energy for a metal is a doubtful zero, as the program often warned there of an unstable state, and its search lowered Co and Ni by 0.1 to 0.3 eV an atom. Atoms keep their numbers in the clean stack. The near atoms' places count from the defect's centre, with z across the layers. Each is at its periodic image nearest that, so a bond may cross the cell's edge. An IAO charge is an atom's charge in our DFT code's intrinsic atomic orbitals.", "the_site_in_the_clean_stack_in_HSE06": {"atoms": [{"atom": "Al192", "bonds_angstrom": ["O 1.767", "O 1.777", "O 1.796", "O 1.823"], "bond_angles_degrees": [86.4, 106.1, 106.9, 107.3, 118.4, 125.3], "iao_charge": 1.29}]}, "band_edges_eV": {"HSE06": {"amorphous InGaZn₄O₇": {"valence": 0.0, "conduction": 2.47}, "amorphous Al₂O₃": {"valence": 0.03, "conduction": 5.47}}, "HISS": {"amorphous InGaZn₄O₇": {"valence": 0.0, "conduction": 3.4}, "amorphous Al₂O₃": {"valence": -0.06, "conduction": 6.45}}, "TASK": {"amorphous InGaZn₄O₇": {"valence": 0.0, "conduction": 2.25}, "amorphous Al₂O₃": {"valence": -0.11, "conduction": 6.01}}, "r²SCAN": {"amorphous InGaZn₄O₇": {"valence": 0.0, "conduction": 1.32}, "amorphous Al₂O₃": {"valence": -0.01, "conduction": 4.36}}}, "lowest held charges as the Fermi level rises through the gap of amorphous InGaZn₄O₇": {"HSE06": ["−1"], "HISS": ["−1"], "TASK": ["−1"], "r²SCAN": ["−1"]}, "charge_states": [{"charge": "−1", "formation_energy_eV": {"HSE06": 6.26, "HISS": 6.97, "r²SCAN": 5.46}, "in_HSE06": {"net_spin_moment_mu_B": 0, "atoms": [{"atom": "Zn274", "bonds_angstrom": {"O261": 1.918, "O234": 1.929, "O101": 1.932, "O269": 2.111}, "bond_angles_degrees": [80.2, 96.1, 107.5, 113.3, 123.0, 127.4], "iao_charge": 1.54}], "new_bonds_angstrom": {"O101–Zn274": 1.93, "O234–Zn274": 1.93, "O261–Zn274": 1.92, "O269–Zn274": 2.11}, "largest_move_of_a_host_atom_angstrom": {"within 5 Å": 0.24, "beyond": 0.14}, "included_correction_for_periodic_images_eV": 0.09, "near_atoms_angstrom": {"Zn274": [0.0, 0.0, 0.0], "O261": [-1.31, -1.38, 0.24], "O234": [0.11, 1.68, 0.95], "O101": [1.8, -0.67, -0.21], "O269": [0.09, -0.14, -2.1], "O87": [-2.29, 1.27, -0.35], "Al148": [-1.49, 2.32, 0.76], "Al146": [1.84, -0.62, -2.09], "Al186": [-0.54, -2.97, -0.13], "Zn48": [-0.16, 1.76, -2.51], "Al161": [1.72, 2.0, 1.61], "Zn38": [-1.47, -1.39, -2.37], "O262": [2.18, 0.5, 2.39], "Al164": [-2.79, -1.31, 1.24], "O94": [1.03, 2.89, -1.41], "Al149": [3.24, -0.21, 1.13], "O257": [2.98, 1.75, 0.37]}}, "change of HSE06's formation energy in a cell of twice the area, eV": -0.03}], "to_add_to_HSE06's_formation_energies_eV": {"with Al from amorphous Al₂O₃ that is in equilibrium with the element O": -7.49}, "charges_tried_and_not_held": {"HSE06": {"0": "the charge or a change of bonds went elsewhere in the stack"}, "r²SCAN": {"0": "a hole lay in the stack's own filled states, wholly or in part"}}, "agreement_of_the_functionals": {"formation_energies_of_one_sign": "1 of 1"}, "run_times": ["r²SCAN relaxation in our DFT code, 7 runs (273 atoms): 41 to 389 s each on 16 vCPUs (AMD EPYC, Intel Xeon, Intel Xeon 6975P-C).", "search of the defect's forms with the learned potential PET-MAD, 2 runs (273 atoms): 194 to 288 s each on 16 vCPUs (AMD EPYC).", "r²SCAN single point with a search for lower states in our DFT code, 2 runs (273 atoms): 156 to 220 s each on 16 vCPUs (AMD EPYC, Intel Xeon).", "r²SCAN rough single points on the proposed forms in our DFT code, 5 runs (273 atoms): 53 to 200 s each on 16 vCPUs (AMD EPYC, Intel Xeon).", "relaxations with a learned potential, and not DFT, 2 runs (273 atoms): 8 to 11 s each on one shared H100.", "HSE06 relaxation in our DFT code, 2 runs (273 atoms): 400 to 615 s each on 16 vCPUs (AMD EPYC).", "HSE06 single point with a search for lower states in our DFT code (273 atoms): 607 s on 32 vCPUs (AMD EPYC).", "HSE06 relaxation in our DFT code (273 atoms): 2,445 s on 32 vCPUs (AMD EPYC).", "HSE06 single point with a search for lower states in our DFT code (273 atoms): 44 s on one H100.", "HISS single point with a search for lower states in our DFT code (273 atoms): 63 s on one H100.", "HISS single point with a search for lower states in our DFT code (273 atoms): 625 s on 32 vCPUs (AMD EPYC).", "TASK single point with a search for lower states in our DFT code (273 atoms): 27 s on one H100.", "TASK single point with a search for lower states in our DFT code (273 atoms): 135 s on 16 vCPUs (AMD EPYC).", "HSE06 relaxation in our DFT code (546 atoms): 30 s on one H200.", "HSE06 relaxation in our DFT code (546 atoms): 54 s on one H100."]}